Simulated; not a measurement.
{"formula": "SrMg11Ag", "space_group": "C2/m", "property": "surface energy and work function", "of": {"face": "(1 1 0)", "terminations": ["SrMg4, with Mg at 1.48 Å beneath it as cut", "Mg, with Mg at 0.32 Å and Mg3Ag at 1.06 Å beneath it as cut"]}, "method": {"name": "r²SCAN on a slab", "program": "dft", "known_error": "In our r²SCAN tests, work functions were 0.2 eV too low on average and up to 0.7 (37 faces of 16 crystals), and five elements' mean surface energies within 21% of measurement; compounds' are untested."}, "notes": ["The surface stress is rough: in our test on one face of a metal, it went from 0.8 to 1.9 N/m with the mesh and the thickness.", "The cut breaks 29.4 Mg–Mg (2.89 to 3.64 Å), 9.8 Sr–Mg (3.65 to 3.94 Å), 3.3 Mg–Ag (2.89 to 3.13 Å) and 1.6 Sr–Ag (3.97 Å) bonds per nm², for the two new faces together.", "The slab's two sides differ, so its energy and stress are their means, and any pair of numbers is in the order of the terminations.", "The slab is bare and stoichiometric. A learned potential (PET-OMat) chose its cut and starting positions, from which r²SCAN relaxed it, with its middle held. A reconstruction may have been missed, and no other thickness was tried."], "values": {"mean_surface_energy_J_per_m2": 0.73, "work_function_eV": [3.36, 3.58], "mean_tensile_surface_stress_averaged_over_directions_N_per_m": 0.4, "outer_atoms_move_out_from_slab_middle_A": [{"Mg": {"least": -0.29, "greatest": 0.12}, "Sr": 0.0}, {"Mg": -0.26}]}, "structure": {"cell": {"a": 5.783, "b": 14.665, "c": 7.82, "beta": 110.49}, "sites": [["Sr", "2a", 0, 0, 0], ["Mg", "2c", 0, 0, 0.5], ["Mg", "4e", 0.25, 0.25, 0], ["Mg", "8j", 0.1015, 0.3932, 0.2237], ["Mg", "8j", 0.1795, 0.1745, 0.3587], ["Ag", "2d", 0, 0.5, 0.5]], "relaxed_in": "r²SCAN", "starting_structure": "a calculated one from the Alexandria database", "slab": {"atoms": 39, "thickness_A": 15.2, "surface_cell": {"a": 7.82, "b": 7.88, "gamma": 82.6}}}, "ground_state": {"method": "r²SCAN", "program": "dft", "energy_above_hull_meV_per_atom": 9, "magnetic_order": "none"}, "notes_on_the_results": {"notes": ["Another cut of this face gives 0.76 J/m², as the mean of its two sides."]}, "run_times": {"this_property": ["The learned potential PET-OMat, first guess at the structure, which DFT may not use (13 atoms): 9 s on 4 vCPUs (AMD EPYC).", "The learned potential PET-OMat, screening and relaxations of candidate slabs, 3 runs (at most 112 atoms): from 60 s (1 face) to 4.7 min (13 faces) on 16 vCPUs (AMD EPYC), summing to 6.8 min.", "r²SCAN relaxation in a fixed cell, 7 runs (cell with vacuum): from 65 s (26 atoms, 49 k-points, 4 steps) to 3.4 min (52 atoms, 21 k-points, 5 steps) on 16 vCPUs (Intel Xeon), summing to 15 min.", "r²SCAN single point, 13 runs: from 61 s (13 atoms, 637 k-points) to 4.4 min (52 atoms, 35 k-points, cell with vacuum) on 16 vCPUs, summing to 25 min.", "Together these used 13 vCPU-hours.", "These runs were for 7 cuts of its faces together."]}}